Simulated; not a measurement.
{"formula": "CaMnO(BO3)", "space_group": "Pnma", "property": "refractive index and optical absorption", "method": {"name": "r²SCAN+U by independent particles, moved to HSE06's gap, without excitons, local fields, phonons or spin–orbit coupling", "program": "dft", "known_error": "We have no test on magnets, and in our tests on 54 other crystals with direct gaps over 1.2 eV, it missed the refractive index measured below the gap by 3% on average."}, "notes": ["In a magnet one shift for all transitions is crude, and those within an ion's own shell, which colour many such crystals, are missing.", "The onsets share the error of HSE06's gap. In our tests on 44 magnetic insulators of 3d metals, HSE06 missed the measured gap, mostly an edge of absorption, by 0.7 eV on average, and was usually too wide.", "The remaining notes are on the crystal's structure and ground state.", "In our tests on oxides, the gap in r²SCAN with a U missed measured ones by 0.5 eV on average, and was about as often too wide as too narrow.", "r²SCAN+U can choose the wrong magnetic order, or give one to a crystal that really has none."], "caution": "The crystal's structure or ground state is in some doubt; see the notes after the results.", "structure": {"cell": {"a": 5.899, "b": 5.884, "c": 8.81}, "sites": [["Ca", "4c", 0.0264, 0.25, 0.341], ["Mn", "4a", 0, 0, 0], ["B", "4c", 0.1816, 0.25, 0.7303], ["O", "4c", 0.1472, 0.25, 0.0864], ["O", "4c", 0.2205, 0.25, 0.5759], ["O", "8d", 0.1608, 0.0443, 0.8058]], "relaxed_in": "r²SCAN+U (U = 1.7 eV on Mn)", "starting_structure": "a guess, made by putting other elements into another crystal's structure, and relaxing or resizing it with learned potentials"}, "values": {"refractive_index_at_long_wavelengths": 1.88, "electronic_permittivity": 3.52, "refractive_index_at_589_nm": 1.92, "refractive_index_at_589_nm_by_polarisation": {"along a": 1.82, "along b": 1.98, "along c": 1.95}, "birefringence_at_long_wavelengths": 0.14, "birefringence_at_589_nm": 0.16, "abbe_number": 27, "onset_of_direct_absorption_at_1_per_μm_eV": 3.73, "onset_above_band_gap_eV": 0.27, "onset_of_direct_absorption_at_10_per_μm_eV": 4.17, "direct_absorption_at_589_nm_per_μm": 0, "efficiency_of_an_ideal_solar_cell_0.5_μm_thick_by_direct_absorption_percent": 0.5}, "ground_state": {"method": "r²SCAN+U", "program": "dft", "energy_above_hull_meV_per_atom": 0, "magnetic_order": "ferromagnetic", "kind_of_order_is_decided_in_this_method": false}, "notes_on_the_results": {"notes": ["Every transition is moved up by 1.53 eV, which makes the least direct gap 3.55 eV, as in HSE06. The band gap in HSE06 is 3.46 eV, and without phonons nothing is absorbed between the two.", "The transition across r²SCAN+U's least direct gap, at Γ, is forbidden or nearly so: its Kane energy 2|p|²/m is under 0.01 eV. The first transition at that point whose mean Kane energy is 1 eV or more lies 2.27 eV higher.", "Some polarisation reaches 1 per μm at 3.69 eV, and at 4.00 eV all of them do, a spread of 0.31 eV. By axis, it is first reached at 4.00 eV along a, 3.69 eV along b and 3.75 eV along c.", "Up to 11 eV, the mean ε₂, smoothed, has peaks of 1.1 at 4.2 eV, 2.5 at 5.1 eV, 1.5 at 6.1 eV and 3.2 at 7.6 eV.", "The remaining notes are on the crystal's structure and ground state.", "The magnetic order is undecided, since the lowest states are too close to rank with confidence.", "The gap depends on the order: in r²SCAN+U and on the same k-points, another state, with opposed spins and no net moment, has a gap that is 0.20 eV wider."]}, "run_times": {"this_property": ["HSE06 single point with band energies (28 atoms, 24 k-points, bands at 5 k-points, spin-polarised): 59 s on 16 vCPUs (AMD EPYC).", "r²SCAN+U single point with independent-particle optics, 2 runs (28 atoms, 160 k-points, spin-polarised): 49 s (1 k-point for the optics, 78 empty bands) and 15 min (112 empty bands) on 16 vCPUs (AMD EPYC).", "Together these used 4.6 vCPU-hours."]}}